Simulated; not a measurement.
{"formula": "Rb2NaTlF6", "space_group": "Fm-3m", "property": "band gap", "method": {"name": "HSE06, without phonons or spin–orbit coupling, but for the values that name the coupling", "program": "dft"}, "notes": ["The change that spin–orbit coupling makes to the gap is from HSE06 made self-consistent with it."], "values": {"band_gap_eV": 5.69, "gap_type": "direct", "valence_top_at": "Γ", "conduction_bottom_at": "Γ", "least_direct_gap_eV": 5.69, "band_gap_with_spin_orbit_eV": 5.67, "least_direct_gap_with_spin_orbit_eV": 5.67}, "structure": {"cell": {"a": 8.793}, "sites": [["Rb", "8c", 0.25, 0.25, 0.25], ["Na", "4a", 0, 0, 0], ["Tl", "4b", 0.5, 0.5, 0.5], ["F", "24e", 0.2542, 0, 0]], "relaxed_in": "r²SCAN", "starting_structure": "a calculated one from the Materials Project"}, "ground_state": {"method": "r²SCAN", "program": "dft", "energy_above_hull_meV_per_atom": 0, "band_gap_eV": 4.41, "band_gap_with_spin_orbit_eV": 4.39, "magnetic_order": "none"}, "notes_on_the_results": {"on_the_method": {"known_error": "In our tests on ten ionic halides to which it gave 4 to 6 eV, HSE06 was 1.1 to 2.6 eV narrower than the measured band gap."}}, "run_times": {"this_property": ["HSE06 single point with band energies (10 atoms, 3×3×3 k-mesh, bands at 3 k-points): 7 s on 16 vCPUs (AMD EPYC).", "HSE06 single point (10 atoms, 3×3×3 k-mesh): 6 s on 16 vCPUs (AMD EPYC).", "HSE06+SOC single point (10 atoms, 3×3×3 k-mesh): 16 s on 16 vCPUs (AMD EPYC).", "Together these used 7.7 vCPU-minutes."]}}